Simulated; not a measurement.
{"formula": "SrYbI4", "space_group": "P2/m", "property": "band gap", "method": {"name": "HSE06, without phonons or spin–orbit coupling, but for the values that name the coupling", "program": "dft", "known_error": "In our tests on two compounds of divalent ytterbium, HSE06's gap without spin–orbit coupling was 0.3 and 0.85 eV narrower than the measured one."}, "notes": ["The change that spin–orbit coupling makes to the gap is from HSE06 made self-consistent with it.", "HSE06 puts ytterbium's filled 4f levels too high, so a gap that starts from them is too narrow, and far too narrow with the coupling.", "Coordinates of k are in the reciprocal axes of the conventional cell.", "The remaining notes are on the crystal's structure and ground state.", "r²SCAN binds trivalent Yb too weakly, by about 0.6 eV for each Yb atom beyond its usual error, and divalent YbCl₂ by 0.4, in our tests against measurement.", "r²SCAN puts ytterbium's filled 4f states too high, so the real gap may be much wider than r²SCAN's.", "The ground state's two gaps alone don't show whether spin–orbit coupling has inverted the bands."], "values": {"band_gap_eV": 3.06, "gap_type": "indirect, but nearly direct", "valence_top_at": "Γ", "conduction_bottom_at": "zone-boundary point k = (0.5, 0.5, −0.5)", "least_direct_gap_eV": 3.07, "least_direct_gap_at": "Γ", "band_gap_with_spin_orbit_eV": 2.44, "least_direct_gap_with_spin_orbit_eV": 2.45}, "structure": {"cell": {"a": 7.48, "b": 4.565, "c": 7.965, "beta": 110.44}, "sites": [["Sr", "1a", 0, 0, 0], ["Yb", "1f", 0, 0.5, 0.5], ["I", "2m", 0.2531, 0, 0.7373], ["I", "2n", 0.2584, 0.5, 0.2663]], "relaxed_in": "r²SCAN+rVV10", "starting_structure": "a calculated one from the Alexandria database"}, "ground_state": {"method": "r²SCAN+rVV10", "program": "dft", "energy_above_hull_meV_per_atom": 16, "band_gap_eV": 0.84, "band_gap_with_spin_orbit_eV": 0.33, "magnetic_order": "none"}, "run_times": {"this_property": ["HSE06 single point with band energies, 3 runs (6 atoms): from 48 s (24 k-points, bands at 4 k-points) to 2.1 min (45 k-points, bands at 7 k-points) on 16 vCPUs (Intel Xeon), summing to 4.5 min.", "HSE06+SOC single point with band energies (6 atoms, 45 k-points, bands at 1 k-point): 8.7 min on 16 vCPUs (Intel Xeon).", "Together these used 3.5 vCPU-hours."]}}